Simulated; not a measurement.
{"step": "AlHCl2* → AlCl2* + H*", "face": "Ni₂Al₃(10-11)", "about": "Part of a network of reactions for the thermal atomic layer deposition of Ni2Al3 on itself. The slab was cut from the crystal at rev-vdW-DF2's lattice (a = 4.023, c = 4.895 Å), and is 8.5 Å thick, with its lowest 56% of atoms held and Al outermost. In rev-vdW-DF2 it had the lowest surface energy of 27 endings of 9 low-index faces that aren't polar, each in its smallest cell, at chemical potentials midway between those of the film's equilibria with its two neighbouring solids. In rev-vdW-DF2's tests of this slab with Cl, CO and an adatom, a finer k-mesh than the energies' moved an energy of adsorption by up to 0.01 eV (0.9%), a wider cell (where the site was the same) by 0.01 eV (0.9%), and more held layers by 0.04 eV (2.9%), where the percentages are of those energies' mean size.", "method": "Plane-wave PAW DFT in our DFT code. rev-vdW-DF2 made the structures and vibrations, from starts that learned potentials proposed, and r²SCAN+rVV10, optB88-vdW and RPBE are single points on those structures. optB88-vdW is close kin to rev-vdW-DF2, so their agreement shows little, and RPBE has no dispersion, so it binds large fragments too weakly. A star marks what is adsorbed. Each fragment is alone in its cell on a clean face, where a film that grows is crowded and rough. Energies are electronic, with no zero-point energy unless they say so. The slab is Al60Ni30, with its lowest 50 atoms held, in a cell of 1.21 nm² by 25 Å, with a dipole correction. Its k-mesh is 2×2 shifted for structures and 3×3 for energies, which are extrapolated from a Gaussian smearing of 0.2 eV. Each energy had a search for lower electronic states. rev-vdW-DF2's also tested for a magnet, and the other methods have spin only where it found one. Wavenumbers are with the slab held still, so by the reduced mass the stretch of a bond to one of its atoms is too low, by up to about half where that atom is much the lighter. Reactants and products are each at their lowest found, and apart, from runs that aren't among those timed here. Free molecules and solids were relaxed in rev-vdW-DF2 too, in cells and meshes of their own, and each method has one cutoff for them and the slab. Atoms count as bonded within 1.22 times the sum of their covalent radii plus 0.1 Å, and hollows of different stacking aren't told apart.", "search": "The learned potential PET-MAD began 18 scans and 40 guesses with the bonds half made, and refined the lowest, which it also tried at 24 other places. Another learned potential climbed from 32 copies of the lowest tops. DFT tried 4 of the lowest paths, and a lower one may exist. Moves between sites and conformers are taken to be faster than the step. One calculator jumped between all these structures, which is the likely cause of any warning on its trajectory's energy.", "known_errors": ["Against 15 barriers of small molecules on Ru, Rh, Ir and NiAl, derived from measurements (three are those of functionals that match molecular beams, one of them RPBE), the mean absolute error was 0.41 eV (46% of the mean size) in rev-vdW-DF2, 0.50 (55%) in r²SCAN+rVV10, 0.35 (39%) in optB88-vdW and 0.16 (18%) in RPBE. On average rev-vdW-DF2 put the 7 from the gas 0.56 eV (77%) too low, the 5 splittings on the surface 0.29 eV (31%) too low and the 3 recombinations 0.28 eV (22%) too high. In rev-vdW-DF2, 29 differences between them of over 0.2 eV (0.87 on average) were 58% off, and 86% had the right sign. So rev-vdW-DF2 missed our pass mark (0.2 eV and 25%, with differences under 50% off and 85% right in sign). RPBE met it. Trends between faces are barely tested. No measured case had a halogen, a precursor or a large ligand, or was on Mo or a silicide.", "In all 26 whole reactions that were checked against tabulated enthalpies (of metal halides, carbonyls and RuO₄), all four methods put the way from the gaseous precursor to the film too far uphill, by a mean 1.6 to 1.9 eV a molecule (47% to 57% of the mean size). Their spread doesn't show this error, and how it's shared among the steps is unknown.", "A random 162 steps were searched again on PET-MAD alone, about three times as hard and from another seed. In rev-vdW-DF2 its top was over 0.1 eV lower (about 14% of a typical barrier) in 24, and that much higher in 11. Only 10 of the lower ones were converged saddles that lead to the products, and those were at most 0.5 eV lower.", "As a test of the program alone, VASP made r²SCAN+rVV10 single points on the same structures for 1099 steps of smaller fragments without spin. Its barriers differed from our DFT code's by a mean 0.004 eV (0.6% of their mean size), and by at most 0.03."], "outcome": "The top is a saddle that was converged on DFT's forces, with a negative curvature along its mode. DFT relaxations from its two sides gave the structures before and after it. Those could stop at 0.05 eV/Å, so either may be a shelf and no true minimum.", "top_above_the_reactants_eV": {"rev-vdW-DF2": 0.5, "r²SCAN+rVV10": 0.56, "optB88-vdW": 0.51, "RPBE": 0.34, "range": "0.22 eV, 46% of their mean size (0.06 eV without RPBE)"}, "top_above_the_free_molecule_eV": {"rev-vdW-DF2": -1.89, "r²SCAN+rVV10": -1.95, "optB88-vdW": -1.96, "RPBE": -1.35, "range": "0.61 eV, 34% of their mean size (0.07 eV without RPBE)", "signs": "agree"}, "reaction_energy_eV": {"rev-vdW-DF2": 0.23, "r²SCAN+rVV10": 0.29, "optB88-vdW": 0.23, "RPBE": 0.03, "range": "0.26 eV, 133% of their mean size (0.06 eV without RPBE)", "signs": "too near zero to tell"}, "rates": {"about": "By transition-state theory, at kT/h over the highest in free energy of the top and the two sides, with no tunnelling, diffusion or count of equivalent paths. Where two fragments meet, a constant is per site, and is to be multiplied by both coverages. The adsorbate's atoms vibrate harmonically on a rigid slab, with imaginary modes and those under 50 cm⁻¹ raised to that, which understates the entropy of what is loosely bound.", "°C": [200, 300, 400], "forward": {"rev-vdW-DF2_zero_point_change_to_the_top_eV": -0.02, "rev-vdW-DF2_prefactor_over_the_top_at_300_°C_per_s": "9.8e+12", "log10_rate_constant_per_s": {"rev-vdW-DF2": [7.9, 8.8, 9.5], "r²SCAN+rVV10": [7.3, 8.3, 9.0], "optB88-vdW": [7.8, 8.8, 9.4], "RPBE": [9.5, 10.2, 10.6], "range": [2.2, 1.9, 1.6], "range_without_RPBE": [0.6, 0.5, 0.5]}}, "backward": {"rev-vdW-DF2_zero_point_change_to_the_top_eV": -0.01, "rev-vdW-DF2_prefactor_over_the_top_at_300_°C_per_s": "3.1e+12", "log10_rate_constant_per_s": {"rev-vdW-DF2": [9.7, 10.2, 10.6], "r²SCAN+rVV10": [9.7, 10.2, 10.6], "optB88-vdW": [9.6, 10.1, 10.5], "RPBE": [9.2, 9.7, 10.2], "range": [0.5, 0.5, 0.4], "range_without_RPBE": [0.1, 0.1, 0.1]}}, "from_the_gas": {"about": "Of an ideal gas that is trapped at every collision, and then either leaves or takes this step, on 15 sites a nm².", "collisions_per_site_and_s_at_10_Pa": [8100.0, 7400.0, 6800.0], "log10_chance_per_collision": {"rev-vdW-DF2": [0.0, 0.0, 0.0], "r²SCAN+rVV10": [0.0, 0.0, 0.0], "optB88-vdW": [0.0, 0.0, 0.0], "RPBE": [0.0, 0.0, 0.0], "range": [0.0, 0.0, 0.0], "range_without_RPBE": [0.0, 0.0, 0.0]}}}, "in_rev-vdW-DF2": {"apart": {"AlHCl2*": "Al to 1 Al; Cl to 1 Al (×2)", "AlCl2*": "Al to 2 Al; Cl to 1 Al", "H*": "H to 1 Al"}, "along_the_path": {"before": {"eV_against_the_top_on_the_structures_mesh": -0.44, "parting_Al1–H4_Å": 1.78, "bonded": "Al to 2 Al; Cl to 1 Al; H to 1 Al"}, "top": {"eV_against_the_top_on_the_structures_mesh": 0.0, "parting_Al1–H4_Å": 3.33, "bonded": "Al to 1 Al; Cl to 1 Al; H to 1 Al"}, "after": {"eV_against_the_top_on_the_structures_mesh": -0.07, "parting_Al1–H4_Å": 4.05, "bonded": "Al to 2 Al; Cl to 1 Al; H to 1 Al"}}, "at_the_top": {"bonds_to_the_slab_Å": {"Al1–Al(s)": [2.5], "Cl2–Al(s)": [2.42], "H4–Al(s)": [1.62]}, "own_bonds_Å": {"Al1–Cl2": 2.31, "Al1–Cl3": 2.12}, "bader_charge_e": -1.48, "bader_charges_e": {"Al1": 0.94, "Cl2": -0.89, "Cl3": -0.81, "H4": -0.72}, "work_function_eV": {"clean": 3.87, "with_it": 4.6}, "largest_move_of_a_slab_atom_Å": 0.47, "wavenumbers_cm-1": "36i 46 54 78 101 162 184 326 427 454 525 1698", "structure_Å": "Al1 0.00 0.00 2.40; Cl2 -2.13 -0.88 2.51; Cl3 0.52 0.69 4.33; H4 1.35 -3.00 1.91; Al(s) 0.68 -0.31 0.01; Al(s) -2.23 -1.28 0.12; Al(s) 1.24 -3.19 0.31"}}, "notes": ["No barrier was sought between the gas and its adsorbed state."], "run_times": ["a search for a fragment's poses with the learned potential PET-MAD (94 atoms): 365 s on 16 vCPUs (Intel Xeon).", "a search for a step's saddles with the learned potential PET-MAD (94 atoms): 1,005 s on 16 vCPUs (Intel Xeon).", "rev-vdW-DF2 search for a saddle and its ends in our DFT code, with the learned potential PET-MAD choosing the steps, 2 runs (94 atoms): 310 to 530 s each on 16 vCPUs (AMD EPYC).", "rev-vdW-DF2 relaxation of a slab in our DFT code (90 atoms): 31 s on 16 vCPUs (AMD EPYC).", "rev-vdW-DF2 single point on a slab in our DFT code, with a search for lower electronic states, 3 runs (90 to 94 atoms): 43 to 650 s each on 16 vCPUs (AMD EPYC, Intel Xeon).", "r²SCAN+rVV10 single point on a slab in our DFT code, with a search for lower electronic states, 2 runs (90 to 94 atoms): 135 to 180 s each on 16 vCPUs (AMD EPYC).", "optB88-vdW single point on a slab in our DFT code, with a search for lower electronic states, 2 runs (90 to 94 atoms): 32 to 40 s each on 16 vCPUs (AMD EPYC).", "RPBE single point on a slab in our DFT code, with a search for lower electronic states, 2 runs (90 to 94 atoms): 42 to 80 s each on 16 vCPUs (AMD EPYC, Intel Xeon).", "searches for saddles and their ends with a learned potential, and not DFT (94 atoms): 10 s on one shared H100.", "rev-vdW-DF2 force constants of an adsorbate by finite differences in our DFT code (94 atoms): 433 s on 16 vCPUs (AMD EPYC)."]}